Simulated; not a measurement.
{"formula": "RbTlAl2Br8", "space_group": "R-3", "property": "refractive index and optical absorption", "method": {"name": "r²SCAN with spin–orbit coupling, by independent particles, with the shift that would give HSE06's gap without the coupling, and without excitons, local fields or phonons", "program": "dft", "known_error": "In our tests it missed 15 measured gaps of compounds of Tl, Pb or Bi by 0.4 eV on average, mostly too low, and eight refractive indices were 4% too high."}, "notes": ["Each transition is smeared by 0.1 eV, which limits how well an onset is placed.", "In our tests on five halides of Tl or Pb, HSE06's gap with the coupling was 0.4 to 1.0 eV narrower than the measured one.", "The remaining notes are on the crystal's structure and ground state.", "Without spin–orbit coupling, the gap in r²SCAN+rVV10 of a halide of Tl or Pb is typically about 10% too narrow.", "With spin–orbit coupling a gap in r²SCAN+rVV10 is usually too narrow, so it needn't be nearer the real one than the gap without."], "values": {"refractive_index_at_long_wavelengths": 1.8, "electronic_permittivity": 3.25, "refractive_index_at_589_nm": 1.84, "refractive_index_at_589_nm_by_polarisation": {"across c": 1.85, "along c": 1.84}, "birefringence_at_long_wavelengths": 0.01, "birefringence_at_589_nm": 0.012, "abbe_number": 28, "onset_of_direct_absorption_at_1_per_μm_eV": 4.82, "onset_above_band_gap_eV": 0.14, "onset_of_direct_absorption_at_10_per_μm_eV": 4.84, "direct_absorption_at_589_nm_per_μm": 0, "efficiency_of_an_ideal_solar_cell_0.5_μm_thick_by_direct_absorption_percent": 0.0}, "structure": {"cell": {"a": 7.024, "c": 28.645}, "sites": [["Rb", "3a", 0, 0, 0], ["Tl", "3b", 0, 0, 0.5], ["Al", "6c", 0, 0, 0.2581], ["Br", "6c", 0, 0, 0.3384], ["Br", "18f", -0.0038, 0.394, 0.4357]], "relaxed_in": "r²SCAN+rVV10", "starting_structure": "a calculated one from the Alexandria database"}, "ground_state": {"method": "r²SCAN+rVV10", "program": "dft", "energy_above_hull_meV_per_atom": 8, "magnetic_order": "none"}, "notes_on_the_results": {"notes": ["Every transition is moved up by 0.48 eV, which without the coupling would make the least direct gap 5.19 eV, as in HSE06. The coupling narrows r²SCAN's least direct gap by 0.36 eV, to 4.34 eV, which the shift makes 4.82 eV. It narrows r²SCAN's band gap by 0.35 eV, and the same change turns the 5.04 eV in HSE06 into 4.69 eV.", "All polarisations reach 1 per μm together, at 4.82 eV.", "Up to 12 eV, the mean ε₂, smoothed by 0.1 eV, has peaks of 1.7 at 5.0 eV, 2.9 at 6.2 eV and 4.9 at 9.0 eV.", "Without the coupling, by the same functional and shift, absorption would reach 1 per μm at 5.21 eV, which is 0.17 eV above its band gap of 5.04 eV; the spread between polarisations would be 0.18 eV; the index at 589 nm would be 1.83; the Abbe number would be 29.8; a film's efficiency would be 0.0%."]}, "run_times": {"this_property": ["r²SCAN single point, 2 runs (12 atoms): 6 s (25 k-points) and 13 s (108 k-points) on 4 vCPUs (Intel Xeon).", "r²SCAN single point with band energies (12 atoms, 25 k-points, bands at 52 k-points): 9 s on 16 vCPUs (Intel Xeon).", "r²SCAN single point with band energies (12 atoms, 25 k-points, bands at 18 k-points): 10 s on 4 vCPUs (Intel Xeon).", "HSE06 single point with band energies (12 atoms, 16 k-points, bands at 4 k-points): 25 s on 16 vCPUs (Intel Xeon).", "r²SCAN+SOC single point with band energies (12 atoms, 25 k-points, with a search for the band edges over many further k-points): 12 s on 16 vCPUs (Intel Xeon).", "r²SCAN+SOC single point with independent-particle optics (12 atoms, 49 k-points, 1,323-point k-mesh for the optics, 224 bands): 7.2 min on 16 vCPUs (Intel Xeon).", "r²SCAN single point with independent-particle optics (12 atoms, 49 k-points, 1,323-point k-mesh for the optics, 112 bands): 54 s on 16 vCPUs (Intel Xeon).", "r²SCAN single point with independent-particle optics (12 atoms, 49 k-points, 112 bands, k·p interpolation between the k-points): 53 s on 4 vCPUs (Intel Xeon).", "Together these used 2.4 vCPU-hours."]}}